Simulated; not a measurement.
{"step": "Si–Si + H₂O → Si–OH + H–Si", "site": "a vacancy of O", "place": "2.5 Å into the amorphous SiO₂ from interface 1, monolayer MoS₂ under amorphous SiO₂", "stack": "amorphous SiO₂ on monolayer MoS₂", "series": ["the reactions of one O vacancy (at O149, a vacancy of O) in a stack of amorphous SiO₂ on monolayer MoS₂, by the reagent", "the step Si–Si + H₂O → Si–OH + H–Si, at the O vacancy of amorphous SiO₂ in a stack of amorphous SiO₂ on monolayer MoS₂, by its depth at interface 1, monolayer MoS₂ under amorphous SiO₂"], "model": "The clean cell has 183 atoms and is 12.7 × 11.0 Å in the plane. It repeats 6 Å of monolayer MoS₂ and 16 Å of amorphous SiO₂, with no vacuum. The periodic stack alternates unstrained monolayer MoS₂ with amorphous SiO₂, whose outermost O atoms are 14 Å apart, across van der Waals gaps. The oxide's faces have 2.9 hydroxyl groups per nm². The oxide was melted and quenched alone, between flat walls, on the learned potential NEP89, and then annealed on the learned potential PET-MAD, while a restraint kept the film from polarising along the normal. This one was chosen from 8 that r²SCAN+rVV10 relaxed, by their energies, gaps, built-in fields and odd coordinations. r²SCAN+rVV10 aged it by keeping whichever of 84 local disturbances lowered it, and relaxed its atoms and its period. It is one model of many possible local structures.", "method": "Plane-wave PAW DFT in our DFT code, with waves that fade out about a cutoff of 510 eV and end at 561, the one k-point (¼, ¼, ¼) and 0.01 eV of Gaussian smearing. A model of springs sketched routes for this step, with its possible partners and the sides from which they meet. A learned potential followed those, and proposed 4 routes. The meta-GGA r²SCAN took a single point at each one's top, and relaxed the ends of each, with all atoms free in a fixed lattice. It ran a climbing-image nudged elastic band of five inner images on 2 of them, and the one with about the lowest top is given, with a preference for the named bonds and for low ends. The screened hybrid HSE06 then relaxed that route's ends and band again. The values in the double range-separated hybrid HISS are single points on HSE06's structures. The values in the GGA RPBE are single points on r²SCAN's structures. In this stack r²SCAN has rVV10 and HSE06 has D3(BJ), and the others have no dispersion. The periodic images of each stage's fitted dipole are removed by this study's own model of layered dielectrics. In the model that corrects for periodic images, the sheet has its bulk crystal's permittivities over one layer's spacing, and a further 0.6 Å of vacuum, with smoothed edges, parts it from the insulator on each side. That width was fitted to the far atoms' potentials in 58 charged states of such stacks with glasses, and in five with h-BN. Every functional's start, top and end were solved with a search for lower electronic states. This is one step at one site of one model, and another mechanism can be lower. The energies have no vibrations, tunnelling or temperature.", "known_errors": "Against 10 measured activation energies of H₂'s reaction with dangling bonds and of the H's loss, with zero-point terms, HSE06 was 0.35 eV off on average (16% of their size). That missed our marks, but beat predicting no change between like cases. The others' mean misses were: HISS 0.36 eV (17%), r²SCAN 0.39 eV (18%). At the Si and Ge of a channel, its barriers counted from H₂ in the gas were on average 0.33 eV too low (21%), and its energies to free an H atom 0.48 eV too high (18%). Some of the measured barriers count from H₂ dissolved in the oxide, which could move that first error by 0.1 eV (6%) either way. Those are all in Si, SiGe, SiC or SiO₂, and no other material's, passivant's or step's energy was checked. In 162 cases drawn at random, a wider search from another seed found a top over 0.1 eV lower in r²SCAN for 11, by up to 1.05 eV (65% of its barrier). In 124 cases, VASP's r²SCAN barrier on the same structures differed by 0.01 eV on average (0.9%). A site alone was relaxed once from the clean stack's structure, with no search for lower forms. ", "notes": ["In r²SCAN another route's start, with the reactants placed otherwise, lies 0.22 eV under this one's, so the barrier from there is that much higher."], "conventions": "The reaction energy is the end's less the start's. Each is this route's own local minimum, with the reactants or the products side by side, and their lowest form can lie well under it. Atoms keep their numbers in the clean stack, but for added ones and the site's own H, which follow those, and z runs across the layers. Each near atom is given in one periodic image, so a bond may cross the cell's edge. An IAO charge is an atom's charge in our DFT code's intrinsic atomic orbitals.", "bonds_in_HSE06": {"broken": ["Si71–Si75", "O184–H186"], "formed": ["Si71–O184", "Si75–H186"]}, "barrier_eV": {"HSE06": 1.05, "HISS": 1.14, "r²SCAN": 1.03, "RPBE": 1.09}, "reverse_barrier_eV": {"HSE06": 3.31, "HISS": 3.58, "r²SCAN": 3.36, "RPBE": 3.06}, "reaction_energy_eV": {"HSE06": -2.26, "HISS": -2.44, "r²SCAN": -2.32, "RPBE": -1.97}, "eV over the neutral site alone and H₂O in the gas": {"start": {"HSE06": -0.54, "HISS": -0.28, "r²SCAN": -0.59, "RPBE": 0.01}, "top": {"HSE06": 0.51, "HISS": 0.85, "r²SCAN": 0.44, "RPBE": 1.11}, "end": {"HSE06": -2.8, "HISS": -2.72, "r²SCAN": -2.92, "RPBE": -1.96}}, "agreement_of_the_functionals": {"spread_of_the_barrier": "0.11 eV, or 10% of HSE06's barrier", "all_give_the_reaction_energy_one_sign": true}, "paths": {"HSE06": {"distance_along_it_angstrom": [0.0, 2.02, 3.62, 5.97, 8.41, 10.78, 12.09], "uncorrected_energy_eV": [0.0, 0.07, 0.22, 1.06, -1.97, -2.24, -2.25], "lengths_angstrom": {"Si71–Si75": [2.34, 2.35, 2.37, 2.78, 3.63, 3.86, 3.88], "Si71–O184": [2.87, 2.79, 2.44, 1.82, 1.62, 1.62, 1.62], "Si75–H186": [3.78, 3.55, 3.11, 2.09, 1.46, 1.47, 1.47], "O184–H186": [0.96, 0.96, 0.96, 1.05, 2.42, 2.97, 3.05]}}, "r²SCAN": {"distance_along_it_angstrom": [0.0, 1.57, 3.49, 5.31, 7.16, 9.47, 11.37], "uncorrected_energy_eV": [0.0, 0.04, 0.28, 1.04, -1.68, -2.26, -2.31], "lengths_angstrom": {"Si71–Si75": [2.35, 2.36, 2.39, 2.77, 3.53, 3.76, 3.86], "Si71–O184": [2.77, 2.67, 2.3, 1.84, 1.62, 1.62, 1.62], "Si75–H186": [3.78, 3.56, 3.03, 2.06, 1.45, 1.47, 1.47], "O184–H186": [0.96, 0.97, 0.97, 1.08, 2.2, 2.72, 2.98]}}}, "hydrogen's_vibrations_in_r²SCAN": {"moving_atoms_with_all_others_held": ["H186"], "harmonic_modes_per_cm": {"start": [323, 1107, 3668], "top": ["442i", 1027, 1984], "end": [808, 846, 2257]}, "zero_point_energy_to_add_eV": {"barrier": {"H": -0.129, "D": -0.091}, "reverse_barrier": {"H": -0.056, "D": -0.039}, "reaction_energy": {"H": -0.074, "D": -0.052}}}, "rates": {"about": "Estimates as (kT/h) exp(−barrier/kT), with any zero-point term above, and with no entropy or tunnelling. They are for atoms that already lie as at that end, so the supply of a reactant isn't in them. A barrier under 0.15 eV has none, nor has a path with no top between its ends, or an end that is held or that lies over a dip. The isotope ratio is from the harmonic partition functions of the modes above. An error of 0.1 eV is a factor of 18 at 125 °C, and of 6 at 400 °C.", "forward at 125 °C": {"log10_per_second": {"HSE06": 1.3, "HISS": 0.1, "r²SCAN": 1.5, "RPBE": 0.8}, "spread_in_decades": 1.4, "rate_over_that_with_D_for_every_moving_H": 3.6}, "forward at 400 °C": {"log10_per_second": {"HSE06": 6.3, "HISS": 5.6, "r²SCAN": 6.4, "RPBE": 6.0}, "spread_in_decades": 0.8, "rate_over_that_with_D_for_every_moving_H": 2.4}, "reverse at 125 °C": {"log10_per_second": {"HSE06": -28.3, "HISS": -31.7, "r²SCAN": -28.9, "RPBE": -25.1}, "spread_in_decades": 6.6, "rate_over_that_with_D_for_every_moving_H": 1.8}, "reverse at 400 °C": {"log10_per_second": {"HSE06": -11.2, "HISS": -13.2, "r²SCAN": -11.6, "RPBE": -9.3}, "spread_in_decades": 3.9, "rate_over_that_with_D_for_every_moving_H": 1.6}}, "electrons_in_HSE06": {"gap of monolayer MoS₂, eV": 2.12, "start": {"iao_charges": {"O184": -0.79, "H185": 0.4, "H186": 0.39, "Si71": 1.36, "Si75": 1.38}, "localised orbitals over the valence edge of monolayer MoS₂": [{"eV": -1.44, "spin": "both", "filling": 1.0, "largest_shares": {"Si75": 0.1, "Si71": 0.1, "O141": 0.05, "O98": 0.04}}]}, "top": {"iao_charges": {"O184": -0.7, "H185": 0.4, "H186": 0.29, "Si71": 1.65, "Si75": 1.14}, "localised orbitals over the valence edge of monolayer MoS₂": [{"eV": 0.28, "spin": "both", "filling": 1.0, "largest_shares": {"Si75": 0.25, "H186": 0.2, "O184": 0.07, "Si71": 0.06}}]}, "end": {"iao_charges": {"O184": -0.86, "H185": 0.39, "H186": -0.18, "Si71": 1.83, "Si75": 1.55}, "localised orbitals over the valence edge of monolayer MoS₂": [{"eV": -2.57, "spin": "both", "filling": 1.0, "largest_shares": {"H186": 0.13, "O163": 0.13, "O98": 0.07, "O184": 0.06}}]}}, "ends_in_HSE06": {"start": [{"atom": "O184", "bonds_angstrom": {"H186": 0.96, "H185": 0.962}, "bond_angles_degrees": [105.1]}, {"atom": "H185", "bonds_angstrom": {"O184": 0.962}}, {"atom": "H186", "bonds_angstrom": {"O184": 0.96}}, {"atom": "Si71", "bonds_angstrom": {"O106": 1.624, "O136": 1.651, "O141": 1.674, "Si75": 2.34}, "bond_angles_degrees": [87.9, 102.2, 104.8, 106.1, 110.3, 139.6]}, {"atom": "Si75", "bonds_angstrom": {"O163": 1.619, "O124": 1.634, "O98": 1.659, "Si71": 2.34}, "bond_angles_degrees": [87.5, 104.8, 109.8, 110.0, 112.0, 128.5]}], "end": [{"atom": "O184", "bonds_angstrom": {"H185": 0.961, "Si71": 1.616}, "bond_angles_degrees": [118.6]}, {"atom": "H185", "bonds_angstrom": {"O184": 0.961}}, {"atom": "H186", "bonds_angstrom": {"Si75": 1.466}}, {"atom": "Si71", "bonds_angstrom": {"O106": 1.604, "O184": 1.616, "O136": 1.628, "O141": 1.639}, "bond_angles_degrees": [106.5, 106.9, 108.2, 109.5, 112.1, 113.8]}, {"atom": "Si75", "bonds_angstrom": {"H186": 1.466, "O163": 1.621, "O124": 1.628, "O98": 1.632}, "bond_angles_degrees": [105.8, 106.7, 109.3, 110.9, 111.4, 112.4]}]}, "near_atoms_in_HSE06_angstrom": {"start": {"H186": [1.79, 1.17, -0.28], "O184": [1.38, 1.54, 0.51], "H185": [2.12, 1.84, 1.05], "Si71": [0.76, -0.87, 1.94], "Si75": [-1.32, -0.63, 0.9], "O124": [-2.09, 0.74, 0.45], "O136": [0.64, 0.21, 3.19], "S4": [-1.42, -0.19, -2.69], "O141": [0.22, -2.34, 2.54], "O106": [2.31, -1.12, 1.56], "O163": [-1.54, -1.83, -0.18], "S10": [1.74, -0.21, -2.67], "O98": [-2.02, -1.05, 2.35], "O156": [-1.36, 1.9, 2.62], "S13": [0.15, 2.54, -2.67], "Si60": [-2.4, 2.02, 1.4], "H178": [-2.41, -2.22, -0.31], "Si56": [-0.06, 1.62, 3.53], "Si53": [-1.27, -2.22, 3.2], "H177": [-1.25, 3.56, 0.28], "S2": [0.16, -2.95, -2.66], "O128": [1.0, 2.79, 3.24], "Si67": [3.78, -1.41, 2.21], "O130": [3.44, 2.0, 2.94], "S24": [3.33, 2.54, -2.66], "O132": [-0.99, -1.8, 4.75], "S30": [-3.02, -2.96, -2.68], "O100": [-2.21, -3.53, 3.18], "O152": [-3.95, 2.06, 1.87], "S33": [-4.59, -0.21, -2.67], "O159": [4.71, -0.1, 2.11], "Si59": [2.49, 2.97, 3.81], "Si80": [4.87, 1.25, 2.97], "O148": [-4.3, -2.05, 3.86]}, "top, those over 0.1 Å from the start": {"H186": [0.0, 0.0, 0.0], "O184": [1.01, 0.2, 0.23], "H185": [1.66, -0.09, -0.43], "Si71": [0.75, -0.73, 1.77], "Si75": [-1.85, -0.55, 0.8], "O124": [-2.64, 0.86, 0.43], "O136": [0.44, 0.4, 2.9], "S4": [-1.26, -0.41, -2.7], "O141": [0.04, -2.15, 2.25], "O106": [2.32, -1.15, 1.8], "O163": [-2.67, -1.68, -0.07], "S10": [1.93, -0.41, -2.72], "O98": [-2.18, -0.83, 2.42], "O156": [-1.52, 2.14, 2.42], "S13": [0.32, 2.34, -2.69], "Si60": [-2.73, 2.17, 1.36], "H178": [-2.72, -2.59, 0.23], "Si56": [-0.25, 1.8, 3.35], "Si53": [-1.34, -2.01, 3.12], "H177": [-1.78, 3.58, -0.09], "S2": [0.32, -3.16, -2.69], "O128": [0.86, 2.96, 3.17], "Si67": [3.81, -1.35, 2.36], "O130": [3.23, 1.96, 3.06], "S24": [3.5, 2.34, -2.69], "O132": [-0.9, -1.68, 4.64], "S30": [-2.85, -3.17, -2.69], "O100": [-2.27, -3.33, 3.14], "O152": [-4.2, 2.23, 2.02], "S33": [-4.43, -0.42, -2.68], "O159": [4.7, -0.02, 2.24], "Si59": [2.32, 3.03, 3.84], "Si80": [4.72, 1.35, 3.09], "O148": [-4.37, -1.9, 3.91]}, "end, those over 0.1 Å from the start": {"H186": [-2.14, -1.61, -0.15], "O184": [0.44, -0.1, 0.44], "H185": [0.94, -0.28, -0.36], "Si71": [0.92, -0.79, 1.82], "Si75": [-2.83, -0.76, 0.82], "O124": [-2.63, 0.8, 0.4], "O136": [0.55, 0.25, 3.02], "S4": [-1.43, -0.3, -2.61], "O141": [0.09, -2.17, 2.13], "O106": [2.48, -1.16, 1.73], "O163": [-4.39, -1.17, 0.96], "S10": [1.74, -0.31, -2.61], "O98": [-2.17, -0.91, 2.3], "O156": [-1.41, 1.95, 2.44], "S13": [0.15, 2.44, -2.59], "Si60": [-2.6, 2.09, 1.37], "H178": [-4.95, -1.15, 0.18], "Si56": [-0.14, 1.66, 3.38], "Si53": [-1.29, -2.08, 2.99], "H177": [-1.42, 3.61, 0.23], "S2": [0.15, -3.05, -2.59], "O128": [0.95, 2.83, 3.13], "Si67": [3.95, -1.4, 2.31], "O130": [3.36, 1.9, 3.0], "S24": [3.33, 2.44, -2.6], "O132": [-0.86, -1.76, 4.52], "S30": [-3.02, -3.06, -2.59], "O100": [-2.22, -3.41, 3.03], "O152": [-4.06, 2.21, 2.02], "S33": [-4.6, -0.31, -2.6], "O159": [4.86, -0.08, 2.22]}}, "other_routes_in_r²SCAN": ["Its top lies 0.12 eV over the given one's."], "run_times": ["r²SCAN relaxation in our DFT code (183 atoms): 63 s on 16 vCPUs (AMD EPYC).", "r²SCAN single point with a search for lower states in our DFT code, 5 runs (182 to 185 atoms): 199 to 783 s each on 16 vCPUs (AMD EPYC, AMD EPYC 9R45, Intel Xeon).", "sketches of the reaction's routes from a model of springs: 3 s on 2 vCPUs (Intel Xeon).", "searches for saddles and their ends with a learned potential, and not DFT (185 atoms): 183 s on one shared H100.", "r²SCAN single point in our DFT code, 4 runs (185 atoms): 26 to 46 s each on 16 vCPUs (AMD EPYC, Intel Xeon).", "r²SCAN relaxation of a reaction's end in our DFT code, 9 runs (182 to 185 atoms): 128 to 453 s each on 16 vCPUs (AMD EPYC 9755, Intel Xeon, Intel Xeon 6975P-C, Intel Xeon Platinum 8259CL).", "r²SCAN elastic band in our DFT code, 2 runs (185 atoms): 1,286 to 1,847 s each on 16 vCPUs (Intel Xeon).", "HSE06 relaxation in our DFT code (183 atoms): 453 s on 16 vCPUs (AMD EPYC).", "HSE06 single point with a search for lower states in our DFT code, 5 runs (182 to 185 atoms): 909 to 3,943 s each on 16 vCPUs (AMD EPYC, Intel Xeon).", "HSE06 relaxation of a reaction's end in our DFT code, 3 runs (182 to 185 atoms): 592 to 1,523 s each on 16 vCPUs (Intel Xeon).", "HSE06 elastic band in our DFT code (185 atoms): 12,977 s on 16 vCPUs (Intel Xeon).", "HISS single point with a search for lower states in our DFT code, 5 runs (182 to 185 atoms): 1,029 to 2,722 s each on 16 vCPUs (AMD EPYC, Intel Xeon).", "RPBE single point with a search for lower states in our DFT code, 5 runs (182 to 185 atoms): 52 to 187 s each on 16 vCPUs (AMD EPYC, AMD EPYC 9R45, Intel Xeon).", "r²SCAN displacements of hydrogen in our DFT code, 3 runs (185 atoms): 142 to 192 s each on 16 vCPUs (Intel Xeon)."]}